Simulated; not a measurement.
{"formula": "La2Ir4CuSn3", "space_group": "P-4m2", "property": "electric field gradients and quadrupole couplings", "method": {"name": "r²SCAN", "program": "dft", "known_error": "These runs use's own PAW data, which differ from the ground state's."}, "notes": ["The gradients are for atoms at rest. Vzz is the tensor's principal value of largest size. A coupling is the size of eQVzz/h, for the isotope's tabulated quadrupole moment Q (Stone, IAEA, INDC(NDS)-0833, 2021). A site's number counts its element's sites in the structure's order.", "Spin–orbit coupling is left out, which can move the gradients at and beside Ir and Sn. In our tests it moved some heavy elements' by next to nothing, and Bi's in Bi₂Se₃ by over half."], "caution": "Some of these results are doubtful; see the notes after them.", "values": {"sites": {"La": {"Vzz_1e21_V_per_m2": 3.97, "asymmetry": 0.67, "isotope": "139La", "quadrupole_coupling_size_MHz": 19.8, "highest_NQR_line_MHz": 4.04}, "Ir1": {"Vzz_1e21_V_per_m2": 9.23, "asymmetry": 0.0, "Vzz_axis": "along c", "isotope": "191Ir", "quadrupole_coupling_size_MHz": 182, "highest_NQR_line_MHz": 91.0}, "Ir2": {"Vzz_1e21_V_per_m2": 8.94, "asymmetry": 0.0, "Vzz_axis": "along c", "isotope": "191Ir", "quadrupole_coupling_size_MHz": 176, "highest_NQR_line_MHz": 88.2}, "Ir3": {"Vzz_1e21_V_per_m2": 13.8, "asymmetry": 0.99, "isotope": "191Ir", "quadrupole_coupling_size_MHz": 272, "highest_NQR_line_MHz": 157}, "Cu": {"Vzz_1e21_V_per_m2": -1.09, "asymmetry": 0.0, "isotope": "63Cu", "quadrupole_coupling_size_MHz": 5.77, "highest_NQR_line_MHz": 2.89}, "Sn1": {"Vzz_1e21_V_per_m2": -7.94, "asymmetry": 0.0}, "Sn2": {"Vzz_1e21_V_per_m2": -7.24, "asymmetry": 0.06}}}, "structure": {"cell": {"a": 4.352, "c": 11.082}, "sites": [["La", "2g", 0, 0.5, 0.2587], ["Ir", "1a", 0, 0, 0], ["Ir", "1b", 0.5, 0.5, 0], ["Ir", "2g", 0, 0.5, 0.6335], ["Cu", "1c", 0.5, 0.5, 0.5], ["Sn", "1d", 0, 0, 0.5], ["Sn", "2g", 0, 0.5, 0.8692]], "relaxed_in": "r²SCAN", "starting_structure": "a calculated one from the Alexandria database"}, "ground_state": {"method": "r²SCAN", "program": "dft", "energy_above_hull_meV_per_atom": 61, "magnetic_order": "none"}, "notes_on_the_results": {"notes": ["By Löwdin's projections in the DFT code, Ir1's d orbitals hold 8.17 electrons, and dxy + dx²−y² − (dxz + dyz)/2 − dz² is −0.12, with z along the axis of Vzz; Ir2's d orbitals hold 8.18 electrons, and dxy + dx²−y² − (dxz + dyz)/2 − dz² is −0.14, with z along the axis of Vzz; Ir3's d orbitals hold 8.28 electrons, and dxy + dx²−y² − (dxz + dyz)/2 − dz² is −0.10, with z along the axis of Vzz. These counts move charge from anions to cations, so they compare only between sites with like neighbours, and to about 0.03 electron. A positive imbalance makes Vzz more positive, but uneven p orbitals, which aren't counted, often outweigh it.", "The gradient at Ir1, Ir2 and Ir3 is less sure than the known error says.", "At La, Cu, Sn1 and Sn2, a coarser mesh of k-points may change the gradient by up to a quarter, or by 0.04 × 10²¹ V/m² where it is small.", "Where the asymmetry is near 1, Vzz's sign and axis say little."]}, "run_times": {"this_property": ["r²SCAN single point with electric field gradients (10 atoms, 1,960 k-points): 4.2 min on 4 vCPUs (Intel Xeon).", "r²SCAN single point with electric field gradients on a coarser k-mesh as a check (10 atoms, 968 k-points): 2.9 min on 4 vCPUs (Intel Xeon).", "r²SCAN single point (10 atoms, 384 k-points): 76 s on 4 vCPUs (Intel Xeon).", "Together these used 33 vCPU-minutes."]}}